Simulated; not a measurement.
{"formula": "HgCdSe2", "space_group": "P-4m2", "property": "Pockels effect", "method": {"name": "r²SCAN perturbation theory for χ⁽²⁾, the Raman tensors and the Born charges, and r²SCAN+rVV10 finite displacements for the vibrations at Γ, in a clamped cell at 0 K and at low optical frequency", "program": "The DFT code, with our own scripts for combining those by Veithen, Gonze and Ghosez's formula", "known_error": "The error of these figures isn't known, since our tests against measurement counted no such run."}, "notes": ["The remaining notes are on the crystal's structure and ground state.", "With spin–orbit coupling a gap in r²SCAN+rVV10 is usually too narrow, so it needn't be nearer the real one than the gap without."], "caution": "Some of these results are doubtful; see the notes after them.", "values": {"largest_r_pm_per_V": null, "largest_n3r_pm_per_V": null, "largest_n3r_over_the_permittivity_along_the_field_pm_per_V": null}, "structure": {"cell": {"a": 4.336, "c": 6.105}, "sites": [["Hg", "1a", 0, 0, 0], ["Cd", "1c", 0.5, 0.5, 0.5], ["Se", "2g", 0, 0.5, 0.2529]], "relaxed_in": "r²SCAN+rVV10", "starting_structure": "a calculated one from the Materials Project"}, "ground_state": {"method": "r²SCAN+rVV10", "program": "dft", "energy_above_hull_meV_per_atom": 17, "magnetic_order": "none"}, "notes_on_the_results": {"notes": ["This run failed a check, so its figures are only in these notes, as calculated, and aren't given as values. In r²SCAN+rVV10 the gap is only 0.14 eV, under our limit of 0.3 eV, below which a response of third order may be far off. In r²SCAN+rVV10 the least direct gap is only 0.14 eV, under our limit of 0.7 eV, below which a response of third order depends strongly on the gap, and may not be converged. In r²SCAN+rVV10 the least direct gap is only 0.14 eV, under our limit of 0.3 eV, below which the response to a field may not be converged.", "The electrons' response keeps r²SCAN's own gap, which is about 0.2 eV on its k-mesh, though a mesh can miss the band edges. The cell is clamped, as above its acoustic resonances, so the part that a piezoelectric strain adds is left out.", "r in pm/V, with its electrons' and its ions' parts in brackets, and x, y and z along a, b and c: r₅₁ = +16.5 (+10.3, +6.20), r₁₃ = +10.8 (+9.94, +0.91), and symmetry gives the rest.", "The largest coefficient for any polarisation of the light and direction of the field is 17.5 pm/V, for light polarised at θ = 48° from z and φ = 0° from x, and a field at θ = 70° from z and φ = 0° from x. The clamped permittivity along that field is 19.5.", "Of that coefficient, taken as positive, the electrons give +11.5 pm/V and the ions +5.95. The ions' largest part comes from the vibration at 21 cm⁻¹ (+5.74 pm/V, with its kinetic energy 39% on Hg, 38% on Cd and 22% on Se). An assumed error of 0.06 eV/Å² in the force constants could change the largest r by about 1.81 pm/V.", "The electrons' refractive index n at low frequency is 3.239 for light polarised across c and 3.180 along it. A field E changes the refractive index n by −n³rE/2.", "The product n³r reaches 580 pm/V, for about the same light and field as r.", "The ratio of n³r to the clamped permittivity along the field reaches 30.4 pm/V, for light polarised at θ = 53° from z and φ = 0° from x, and a field at θ = 54° from z and φ = 0° from x. There n is 3.217, the clamped permittivity is 18.6, and r is 16.9 pm/V, of which the electrons give +11.7 pm/V and the ions +5.19. The ions' largest part comes from the vibration at 21 cm⁻¹ (+4.83 pm/V, with its kinetic energy 39% on Hg, 38% on Cd and 22% on Se).", "Spin–orbit coupling, which this response leaves out, closes the crystal's calculated gap, and if it closes the real one these values don't hold.", "The remaining notes are on the crystal's structure and ground state.", "In r²SCAN+rVV10, a gap as narrow as this crystal's is often half the real one, or less."]}, "run_times": {"this_property": ["r²SCAN DFPT Raman tensors and χ⁽²⁾ with their ground state (4 atoms, 144 k-points, 3,888-point k-mesh for the density and further k-points of its own for the field's response): 6.3 min on 16 vCPUs (Intel Xeon).", "r²SCAN+rVV10 finite-difference Γ-point phonons with their ground state, 2 runs (4 atoms): 52 s (360 k-points) and 1.9 min (1,280 k-points) on 16 vCPUs (Intel Xeon).", "r²SCAN DFPT permittivity and Born charges with their ground state (4 atoms, 360 k-points, 4,212-point k-mesh for the density and further k-points of its own for the field's response): 43 s on 4 vCPUs (AMD EPYC 9R45).", "Together these used 2.5 vCPU-hours."]}}